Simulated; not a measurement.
{"formula": "Y3AsTe2", "space_group": "C2/m", "property": "orbital make-up of the electronic states", "method": {"name": "r²SCAN+rVV10, with Löwdin's projections of the states", "program": "our DFT code", "known_error": "In our tests on 61 crystals, our DFT code and VASP agreed within 0.05 eV on a centre and 1 point on a share nine times in ten, but another choice of orbitals often changes a share by 10 to 60% of itself, and typically moves a centre by 0.1 eV, or by 0.3 for an early metal's d and 0.7 for a metal's p."}, "notes": ["Our DFT code projects the states on free atoms' orbitals, made orthogonal by Löwdin's method, and our own script averages over energy, so counts and shares are approximate.", "A shell's centre is the mean energy of the middle 80% of its filled states, over all its element's atoms, and its marks are the means around their 10% and 90% points. Its count includes its share of the bonds, so a formally empty shell has one too.", "Energies are from the Fermi level, and states are counted down to −17 eV. A shell may have gaps between its marks, so its centre is a mean and needn't be a level. Weight in a distant band can pull a mark far out, and the centre too.", "Densities of states are of both spins, and are converged to about 5%, except beside narrow peaks and in dips. Those at the Fermi level are averaged over about 0.1 eV, so beside a steep edge they take in its tail.", "The rest of the states lies in shells that aren't named, such as most elements' outer s, or in no orbital, as between the atoms. Most metals' empty p shells aren't projected on, so their neighbours' counts and shares take in part of that weight.", "The d shell of Y is wide enough to take in part of the neighbours' states, so its weight in the filled states and at the Fermi level can be too high.", "These states are calculated without spin–orbit coupling, which would split Te 5p."], "structure": {"cell": {"a": 7.354, "b": 12.71, "c": 7.468, "beta": 109.11}, "sites": [["Y", "4i", 0.281, 0, 0.7805], ["Y", "8j", 0.2475, 0.3236, 0.7754], ["As", "4g", 0, 0.3319, 0], ["Te", "2a", 0, 0, 0], ["Te", "2d", 0, 0.5, 0.5], ["Te", "4h", 0, 0.16, 0.5]], "relaxed_in": "r²SCAN+rVV10", "starting_structure": "a calculated one from the Alexandria database"}, "values": {"filled_shells": {"Y 4d": {"electrons_per_atom": 2.1, "centre_eV": null, "lower_mark_eV": null, "upper_mark_eV": -0.3}, "As 4s": {"electrons_per_atom": 1.5, "centre_eV": -11.57, "lower_mark_eV": -11.7, "upper_mark_eV": -11.3}, "As 4p": {"electrons_per_atom": 3.9, "centre_eV": -3.49, "lower_mark_eV": -4.9, "upper_mark_eV": -2.9}, "Te 5s": {"electrons_per_atom": 1.6, "centre_eV": -12.67, "lower_mark_eV": -13.1, "upper_mark_eV": -12.2}, "Te 5p": {"electrons_per_atom": 4.6, "centre_eV": -4.32, "lower_mark_eV": -5.6, "upper_mark_eV": -3.0}}, "states_at_the_fermi_level_per_eV_per_atom": 0.4, "mean_states_per_eV_per_atom_in_ranges_from_the_fermi_level": {"−1.5 to 0 eV": 0.22, "−0.3 to 0 eV": 0.41, "0 to 0.3 eV": 0.43, "0 to 1.5 eV": 0.62}, "shares_at_the_fermi_level_percent": {"Y 4d": 86, "Te 5p": 6, "As 4p": 2, "the rest": 6}, "states_at_the_fermi_level_per_eV_per_atom_of_its_element": {"Y 4d": 0.69, "As 4s": 0.005, "As 4p": 0.048, "Te 5s": 0.004, "Te 5p": 0.072}}, "ground_state": {"method": "r²SCAN+rVV10", "program": "our DFT code", "energy_above_hull_meV_per_atom": 12, "magnetic_order": "none"}, "notes_on_the_results": {"notes": ["Part of Y 4d lies far down, among the s bands, which pull its lower mark down to −9.3 eV, and can pull its centre too, which comes out at −3.39 eV, so neither is given as a value.", "Within 1.5 eV of the Fermi level the density of states, per eV and atom and averaged over about 0.1 eV, is highest (1.09) at the upper end of that range. Within 1.5 eV of the Fermi level it is lowest (0.013) at the lower end of that range."]}, "run_times": {"this_property": ["Our DFT code, r²SCAN+rVV10 single point with density of states (12 atoms, 180 k-points, 1,210-point k-mesh for the density of states): 2.3 min on 16 vCPUs (Intel Xeon)."]}}